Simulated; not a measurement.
{"formula": "Rb4SrMn3F12", "space_group": "Im-3m", "property": "refractive index and optical absorption", "method": {"name": "r²SCAN+U by independent particles, moved to HSE06's gap, without excitons, local fields, phonons or spin–orbit coupling", "program": "dft", "known_error": "We have no test on magnets, and in our tests on 54 other crystals with direct gaps over 1.2 eV, it missed the refractive index measured below the gap by 3% on average."}, "notes": ["In a magnet one shift for all transitions is crude, and those within an ion's own shell, which colour many such crystals, are missing.", "The onsets share the error of HSE06's gap. We have no test on such salts of divalent manganese, and in our tests on ten ionic halides without moments, to which it gave 4 to 6 eV, HSE06 was 1.1 to 2.6 eV narrower than the measured band gap.", "The remaining notes are on the crystal's structure and ground state.", "In our tests on five chlorides and bromides, the gap in r²SCAN with a U was up to 1.5 eV too narrow. We have tested no fluoride, whose gap may be several eV too narrow.", "r²SCAN+U can choose the wrong magnetic order, or give one to a crystal that really has none."], "structure": {"cell": {"a": 8.725}, "sites": [["Rb", "8c", 0.25, 0.25, 0.25], ["Sr", "2a", 0, 0, 0], ["Mn", "6b", 0, 0.5, 0.5], ["F", "12d", 0.25, 0, 0.5], ["F", "12e", 0.2661, 0, 0]], "relaxed_in": "r²SCAN+U (U = 1.7 eV on Mn)", "starting_structure": "a calculated one from the Alexandria database"}, "values": {"refractive_index_at_long_wavelengths": 1.48, "electronic_permittivity": 2.19, "refractive_index_at_589_nm": 1.49, "abbe_number": 81, "onset_of_direct_absorption_at_1_per_μm_eV": 6.55, "onset_above_band_gap_eV": 1.56, "onset_of_direct_absorption_at_10_per_μm_eV": 7.47, "direct_absorption_at_589_nm_per_μm": 0, "efficiency_of_an_ideal_solar_cell_0.5_μm_thick_by_direct_absorption_percent": 0.0}, "ground_state": {"method": "r²SCAN+U", "program": "dft", "energy_above_hull_meV_per_atom": 33, "magnetic_order": "antiferromagnetic"}, "notes_on_the_results": {"notes": ["Every transition is moved up by 1.02 eV, which makes the least direct gap 5.18 eV, as in HSE06. The band gap in HSE06 is 4.98 eV, and without phonons nothing is absorbed between the two. The calculated cell, of 40 atoms, is nearly 8 copies of a smaller one, whose bands it folds together, so the least direct gap here may be an indirect gap of that smaller cell.", "The transition across r²SCAN+U's least direct gap is forbidden or nearly so: its Kane energy 2|p|²/m is under 0.01 eV. No transition at that point up to 3.0 eV higher has a mean Kane energy of 1 eV.", "Direct absorption that is under 1 per μm, but can still matter in a thick piece, begins at the least direct gap of 5.18 eV.", "Up to 12 eV, the mean ε₂, smoothed by 0.1 eV, has peaks of 0.74 at 8.0 eV, 1.5 at 10.0 eV and 1.3 at 10.6 eV."]}, "run_times": {"this_property": ["HSE06 single point with band energies (40 atoms, 3×3×3 k-mesh, bands at 3 k-points, spin-polarised): 2.0 min on 32 vCPUs (Intel Xeon).", "r²SCAN+U single point with independent-particle optics (40 atoms, 54 k-points, 349 bands, k·p interpolation between the k-points, spin-polarised): 89 s on 16 vCPUs (Intel Xeon).", "r²SCAN+U single point with independent-particle optics (40 atoms, 54 k-points, 1 k-point for the optics, 114 empty bands, spin-polarised): 64 s on 16 vCPUs (Intel Xeon).", "Together these used 1.7 vCPU-hours."]}}